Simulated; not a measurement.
{"formula": "ZrO2", "space_group": "Pca2_1", "property": "a dopant's or impurity's charge states, levels and formation energy", "of": {"defect": "Er on Zr's site"}, "series": ["Guests on Zr's site in ZrO2 (Pca2_1)", "Er on Zr's site in different crystals"], "results": {"r²SCAN": {"method": {"name": "r²SCAN supercell at one k-point, searched from several starting structures in PBEsol, corrected for its size, and set against HSE06's band edges, with the energies of the states that are stable or nearly so from a larger supercell of 192 atoms, with the 4f electrons of Er held in the core, as many as Er³⁺ has", "program": "VASP 6.6.1 for the supercells and the alignment of the band edges, and our DFT code for the host's permittivities, gap in HSE06 and competing phases, with our own scripts for the search, the relaxations and the size correction", "known_error": "As it's run here, 23 levels of single acceptors were 0.20 eV from measured ones on average, or 48% of their mean depth, and mostly too deep. It gave no value for 1 more, which may be the harder ones. The tests of the method as it's run here weren't blind: the calculation, and our rules for which values count, were refined after results on those cases had been seen, though nothing was fitted to them. With earlier builds and no larger supercell, a blind test missed our pass mark on 15 acceptors, whose depths were 0.20 eV from measured ones on average (75% of the mean depth), and mostly too large. Any level at which the 4f shell of Er gains or loses an electron is missing, and so is any charge that needs one. Localised holes have come out as much as 0.8 eV too deep, which for Zn in Ga₂O₃ was 108% of the measured depth. Formation energies were checked only for 8 interstitial 3d metals in Si, and were 0.43 eV (16%) from measured ones on average, and mostly too low.", "formation_energies": "They are VASP's, all raised by 0.33 eV, which is our DFT code's difference from it on single points at a charge of −1, each with its own elements. That is because VASP's PAW files here are lighter. The codes' difference can change with the guest's valence and bonds, so at another charge most of that shift may not apply."}, "values": {"host_band_gap_in_HSE06_eV": 5.5, "stable_charges": [1, 0, -1], "transition_levels": [{"charges": "+1/0", "rests_on": "the carrier's orbital in the distorted cell without it, which avoids self-interaction", "above_valence_band_eV": 0.72, "below_conduction_band_eV": 4.78}, {"charges": "0/-1", "rests_on": "the carrier's orbital in the distorted cell without it, which avoids self-interaction", "above_valence_band_eV": 0.74, "below_conduction_band_eV": 4.75, "kind": "hole localised at the defect"}], "formation_energy_with_fermi_level_at_valence_band_top_eV": {"+1": 1.08, "0": 1.8, "-1": 2.55}, "formation_energy_with_fermi_level_in_mid_gap_eV": -0.2, "growth_for_these_energies": {"favours_the_defect": "most", "chemical_potentials_from_elements_at_0_K_eV": {"Er": -8.12, "Zr": -8.99}, "in_equilibrium_with": ["O₂ gas at 1000 K and 1 bar", "solid Er₄Zr₃O₁₂ from the Materials Project"]}, "unpaired_electrons_outside_4f_shells": {"+1": 0, "0": 1, "-1": 0}, "capture_of_a_carrier": {"charge_before": 0, "captures": "electron", "zero_phonon_line_eV": 4.75, "relaxation_energy_eV": 1.04, "mean_phonon_energy_meV": 53, "huang_rhys_factor": 19.6, "classical_barrier_to_nonradiative_capture_eV": 3.33, "emission_peak_if_radiative_eV": 3.72, "emission_width_at_300_K_eV": 0.63}, "further_charges_may_be_stable": true}, "bader_charges": {"method": "Bader's partition of r²SCAN's density in our DFT code, on VASP's structures and spins, in units of e. They are usually much smaller than formal charges.", "by_the_cell's_charge": {"+1": {"guest": 2.19, "atom_that_it_replaces": 2.69, "nearest_neighbours": [{"element": "O", "count": 7, "mean_charge": -1.18, "in_the_perfect_crystal": -1.35}]}, "−1": {"guest": 2.21, "atom_that_it_replaces": 2.69, "nearest_neighbours": [{"element": "O", "count": 7, "mean_charge": -1.35, "in_the_perfect_crystal": -1.35}]}}}, "second_code": {"method": "Our DFT code repeated the stable states in r²SCAN as single points on VASP's structures and spins, with its own PAW files and its own energies of the elements. It then searched each for a lower electronic state, with the spin free and the atoms held. The structures, the band edges, any change in a larger supercell and any hydrogen-like estimate are taken from the first calculation, so those aren't checked. For a localised carrier only the closed shell at its structure was repeated, since its energy is taken from that.", "levels_above_valence_band": {"(+1/0)": {"VASP_eV": 0.72, "dft_eV": 0.73, "difference_as_percent_of_the_gap": 0.2}, "(0/−1)": {"VASP_eV": 0.74, "dft_eV": 0.72, "difference_as_percent_of_the_gap": -0.4}}, "formation_energy_from_the_elements_in_mid_gap": {"VASP_eV": 0.34, "dft_eV": 0.67, "difference_as_percent": 98.8}, "search_by_charge": {"+1": "It found no state more than 0.05 eV lower.", "−1": "It found no state more than 0.05 eV lower."}}}, "HSE06": {"method": {"name": "HSE06 supercell at one k-point, with the atoms relaxed from where r²SCAN left them after a search in PBEsol, and corrected for its size, with r²SCAN's changes of energy in a larger supercell of 192 atoms, with the 4f electrons of Er held in the core, as many as Er³⁺ has", "program": "Our DFT code, after the semilocal runs in VASP 6.6.1, with our own scripts for the search, the relaxations and the size correction", "known_error": "As it's run here, 22 levels of single acceptors were 0.12 eV from measured ones on average, or 29% of their mean depth. It gave no value for 2 more, which may be the harder ones. The tests of the method as it's run here weren't blind: the calculation, and our rules for which values count, were refined after results on those cases had been seen, though nothing was fitted to them. Any level at which the 4f shell of Er gains or loses an electron is missing, and so is any charge that needs one. It usually binds a localised hole less deeply than the study in r²SCAN does."}, "values": {"host_band_gap_eV": 5.53, "stable_charges": [1, -1], "transition_levels": [{"charges": "+1/-1", "above_valence_band_eV": 0.85, "below_conduction_band_eV": 4.67}], "further_charges_may_be_stable": true}}, "DD-RSH-CAM": {"method": {"name": "DD-RSH-CAM supercell at one k-point, with the atoms relaxed from where r²SCAN left them after a search in PBEsol, and corrected for its size, with r²SCAN's changes of energy in a larger supercell of 192 atoms, with the 4f electrons of Er held in the core, as many as Er³⁺ has", "program": "Our DFT code, after the semilocal runs in VASP 6.6.1, with our own scripts for the search, the relaxations and the size correction", "known_error": "As it's run here, 20 levels of single acceptors were 0.53 eV from measured ones on average, or 122% of their mean depth, and mostly too deep. We count that as a miss. It gave no value for 4 more, which may be the harder ones. The tests of the method as it's run here weren't blind: the calculation, and our rules for which values count, were refined after results on those cases had been seen, though nothing was fitted to them. Any level at which the 4f shell of Er gains or loses an electron is missing, and so is any charge that needs one. Localised holes have come out over 1 eV too deep, which for Li in MgO is over 150% of the measured depth."}, "values": {"host_band_gap_eV": 6.48, "stable_charges": [1, -1], "transition_levels": [{"charges": "+1/-1", "above_valence_band_eV": 1.52, "below_conduction_band_eV": 4.96}], "further_charges_may_be_stable": true}}}, "formation_energy_from_the_elements_in_mid_gap": {"about": "The guest comes from its element at 0 K, and any atom that it replaces returns to its own, so no compound limits their chemical potentials. The Fermi level is in the middle of HSE06's gap, and each method has its own lowest charge there. The elements have r²SCAN's structures and magnetic orders in each method, but for weak moments and moves worth under 0.05 eV, and any change that r²SCAN found in a larger supercell is added in each. Unless it's noted otherwise, the r²SCAN and rev-vdW-DF2 values are VASP's, shifted by our DFT code's difference from it on single points in r²SCAN. The HSE06 value comes from the same code and supercells as its levels, with no dispersion forces. The rev-vdW-DF2 value comes from single points in VASP on r²SCAN's structures and spins, at each charge within 0.5 eV of the lowest in r²SCAN. HSE06's and rev-vdW-DF2's formation energies haven't been checked against measurements. HSE06's value rests on elemental Zr, and a hybrid is poorly suited to a metal with partly filled d bands. The shift of VASP's values is 0.33 eV upwards. The 4f electrons of Er are held in the core, in the metal too, which may move all these values alike by some tenths of an eV.", "r²SCAN": {"program": "VASP, shifted towards our DFT code", "charge": -1, "energy_eV": 0.67}, "HSE06": {"program": "our DFT code", "charge": -1, "energy_eV": 0.75, "by_charge_with_fermi_level_at_valence_band_top_eV": {"+1": 1.8, "−1": 3.51}}, "rev-vdW-DF2": {"program": "VASP, shifted towards our DFT code", "charge": -1, "energy_eV": 0.56}, "agreement": {"on_the_sign": "they agree", "spread_eV": 0.19, "spread_as_percent_of_the_mean_size": 29}}, "explaining_quantities": {"about": "These are for the first supercell, and the charges that came out stable, except those whose energy is only an estimate. Each functional relaxes from the last one's structure, and stops once it's predicted to gain under 8 meV more (16 in r²SCAN, after its first step), so distances may be a few hundredths of an Å off its own minimum, or still the last one's. One k-point can split bonds that should be equal, by as much as 6% for a soft centre in a narrow gap, and so a splitting of that size doesn't show a real distortion. A guest's move off its site may be false too. Orbitals are Kohn–Sham ones at the supercell's one k-point, which misses the band edges, and count from that functional's own valence-band top with no correction for the cell's charge, so they aren't transition levels. The nearest atoms needn't all be bonded.", "host_band_edges_on_r²SCAN's_structure_with_the_mean_potentials_aligned": {"r²SCAN": {"valence_band_top_eV": 0.0, "conduction_band_bottom_eV": 4.39}, "HSE06": {"valence_band_top_eV": -0.73, "conduction_band_bottom_eV": 4.77}}, "host_static_permittivity_in_r²SCAN_principal_values": [21.9, 27.6, 28.1], "r²SCAN": {"moments_and_shares": "within VASP's atomic spheres", "nearest_atoms_of_the_replaced_atom_Å": {"O": [2.04, 2.13, 2.14, 2.16, 2.16, 2.26, 2.26]}, "by_charge": {"+1": {"no_atom_moved_in_this_functional": true, "nearest_atoms_Å": {"O": [2.1, 2.13, 2.2, 2.24, 2.28, 2.29, 2.33]}, "guest_off_its_site_Å": 0.26, "largest_move_of_a_host_atom_Å": 0.9, "the_cell's_moment_μB": 0, "highest_filled_orbital": {"eV": -0.06, "percent_on_the_guest": 0}, "lowest_empty_orbital": {"eV": 3.44, "percent_on_the_guest": 1}}, "0": {"nearest_atoms_Å": {"O": [2.18, 2.21, 2.23, 2.25, 2.25, 2.26, 2.32]}, "guest_off_its_site_Å": 0.09, "largest_move_of_a_host_atom_Å": 0.13, "percent_of_the_trapped_carrier_on_the_guest": 2}, "-1": {"no_atom_moved_in_this_functional": true, "nearest_atoms_Å": {"O": [2.15, 2.2, 2.26, 2.26, 2.26, 2.33, 2.34]}, "guest_off_its_site_Å": 0.03, "largest_move_of_a_host_atom_Å": 0.13, "the_cell's_moment_μB": 0, "highest_filled_orbital": {"eV": -0.06, "percent_on_the_guest": 0}, "lowest_empty_orbital": {"eV": 4.45, "percent_on_the_guest": 0}}}}, "HSE06": {"moments_and_shares": "Hirshfeld's and Voronoi's, in our DFT code", "nearest_atoms_of_the_replaced_atom_Å": {"O": [2.04, 2.13, 2.13, 2.15, 2.16, 2.26, 2.29]}, "by_charge": {"+1": {"nearest_atoms_Å": {"O": [2.13, 2.21, 2.26, 2.28, 2.31, 2.36]}, "guest_off_its_site_Å": 0.26, "largest_move_of_a_host_atom_Å": 0.96, "the_cell's_moment_μB": 0, "highest_filled_orbital": {"eV": -0.07, "percent_on_the_guest": 0}, "lowest_empty_orbital": {"eV": 5.24, "percent_on_the_guest": 1}}, "-1": {"nearest_atoms_Å": {"O": [2.17, 2.22, 2.28, 2.28, 2.29, 2.35, 2.37]}, "guest_off_its_site_Å": 0.04, "largest_move_of_a_host_atom_Å": 0.15, "the_cell's_moment_μB": 0, "highest_filled_orbital": {"eV": -0.07, "percent_on_the_guest": 0}, "lowest_empty_orbital": {"eV": 5.6, "percent_on_the_guest": 0}}}}, "DD-RSH-CAM": {"moments_and_shares": "Hirshfeld's and Voronoi's, in our DFT code", "nearest_atoms_of_the_replaced_atom_Å": {"O": [2.04, 2.12, 2.12, 2.13, 2.17, 2.26, 2.32]}, "by_charge": {"+1": {"nearest_atoms_Å": {"O": [2.12, 2.14, 2.21, 2.27, 2.27, 2.34, 2.39]}, "guest_off_its_site_Å": 0.25, "largest_move_of_a_host_atom_Å": 1.01, "the_cell's_moment_μB": 0, "highest_filled_orbital": {"eV": -0.06, "percent_on_the_guest": 0}, "lowest_empty_orbital": {"eV": 6.3, "percent_on_the_guest": 1}}, "-1": {"nearest_atoms_Å": {"O": [2.17, 2.23, 2.27, 2.28, 2.3, 2.36, 2.39]}, "guest_off_its_site_Å": 0.05, "largest_move_of_a_host_atom_Å": 0.16, "the_cell's_moment_μB": 0, "highest_filled_orbital": {"eV": -0.07, "percent_on_the_guest": 0}, "lowest_empty_orbital": {"eV": 6.55, "percent_on_the_guest": 0}}}}}, "structure": {"host": {"relaxed_in": "r²SCAN", "relaxed_by": "our DFT code", "cell": {"a": 5.286, "b": 5.072, "c": 5.097}, "sites": [["Zr", "4a", 0.0306, 0.2335, 0], ["O", "4a", 0.1342, 0.4323, 0.3583], ["O", "4a", 0.2294, 0.9637, 0.7512]], "starting_structure": "a calculated one from the Materials Project"}, "defect_in_r²SCAN": {"supercell_vectors_Å": [[10.572, 0.0, 0.0], [5.286, -10.144, 0.0], [5.286, 0.0, -10.195]], "the_16_nearest_atoms_from_the_guest_by_charge_Å": {"+1": [["O", -1.42, -0.93, 1.24], ["O", 0.09, 1.88, -1.0], ["O", 1.37, -1.24, 1.18], ["O", 1.21, -1.19, -1.46], ["O", 0.65, 1.17, 1.84], ["O", -1.58, -0.82, -1.43], ["O", 1.54, 1.45, -0.98], ["O", -1.92, 1.8, 1.49], ["O", -0.76, -3.11, -0.84], ["Zr", -0.26, -2.21, 2.45], ["Zr", -2.61, -2.18, -0.14], ["Zr", 2.39, 0.2, 2.42], ["Zr", -0.25, -2.14, -2.7], ["Zr", 2.72, -2.16, -0.16], ["Zr", 2.39, 0.14, -2.79], ["O", -3.38, 1.24, -0.9]], "0": [["O", -1.46, -0.98, 1.29], ["O", -0.95, 1.82, -0.82], ["O", 1.12, -1.38, -1.35], ["O", 1.78, 1.12, -0.8], ["O", 1.27, -1.34, 1.29], ["O", 0.56, 1.1, 1.9], ["O", -1.63, -0.95, -1.34], ["O", -2.1, 1.78, 1.78], ["Zr", 2.29, 0.08, 2.53], ["Zr", -0.35, -2.29, 2.53], ["Zr", 2.3, 0.08, -2.58], ["Zr", -0.34, -2.27, -2.59], ["Zr", 2.63, -2.29, -0.05], ["O", -0.89, -3.29, -0.76], ["Zr", -2.67, -2.29, -0.03], ["O", 0.53, 1.1, -3.32]], "-1": [["O", -0.88, 1.79, -0.79], ["O", -1.42, -1.06, 1.31], ["O", 1.84, 1.04, -0.8], ["O", 0.61, 1.02, 1.93], ["O", 1.14, -1.44, -1.33], ["O", 1.31, -1.42, 1.3], ["O", -1.61, -1.06, -1.32], ["O", -2.05, 1.67, 1.79], ["Zr", 2.34, -0.01, 2.54], ["Zr", 2.34, -0.01, -2.57], ["Zr", -0.3, -2.38, 2.53], ["Zr", -0.29, -2.36, -2.56], ["O", 0.57, 1.0, -3.31], ["Zr", -2.63, -2.38, -0.01], ["Zr", 2.65, -2.36, -0.03], ["O", -0.84, -3.39, -0.73]]}}}, "notes": {"on all the methods": ["Charges from +1 to −1 were calculated, in a supercell of 96 atoms whose images lie 10.6 Å apart. There, at one mean-value k-point, away from Γ, VASP relaxed 59 defect structures with PBEsol, and then, with r²SCAN, the best at each charge that the defect held. A relaxation stops, often at its first step in the second functional, once it is predicted to gain under 4 meV more in the first or 8 meV in the second (16 after its first step), and that gain is counted. One that runs out of steps may have up to 50 meV left. The size correction (after Kumagai and Oba) uses a static permittivity of 22 to 28 by axis. Of the structures in PBEsol, 16 began from random distortions, at charges of +1 and −1, and ten of these came to no usable end. Where PBEsol left other forms near the best there, the lowest few were relaxed in r²SCAN too. Last, at +1, 16 in PBEsol began with two of the host's O atoms joined. That stage found no clearly lower state that is counted.", "The 4f electrons of Er are held in the core, so any band edge, level or trapping that they would bring is left out.", "The search didn't go past a charge of +1, at which two O are bonded to each other. Such a state can often take a further hole, so a higher charge may be stable.", "This Er has no valence electron left to give once the defect's charge is −1, so at +1 the further holes are on the host's atoms.", "Only the nearest neighbours are listed, so longer bonds may be left out.", "Every value leaves out spin–orbit coupling, which in r²SCAN hardly changes the host's gap.", "The host was relaxed with its symmetry kept. On a coarser k-mesh that both codes took, VASP's gap with the supercell's PAW files differs from our DFT code's in HSE06 by +0.004 eV (+0.1%), and in DD-RSH-CAM by +0.013 eV (+0.2%).", "DD-RSH-CAM's share of exact exchange comes from the electronic permittivity in r²SCAN, and wasn't made self-consistent. Fitted to the screening in the random-phase approximation on r²SCAN's bands, its inverse range is 1.49 Å⁻¹.", "The search can still miss a lower structure. In 91 settled defects of a random sample, twelve further random starting structures at each charge that they held lowered the least energy at some Fermi level by over 0.1 eV in 11, in r²SCAN's first supercell. The median of those falls was 0.4 eV (17% of the gap), and the largest 1.9 eV. Counting unstable charges too, 27 of 424 states fell by over 0.1 eV. This record's values include no such further random structures.", "To scale any error here, 0.1 eV is 1.8% of this crystal's gap in HSE06. The tests and other runs of ours that the methods' notes cite mostly used earlier builds of the programs."], "on r²SCAN": ["Aligned by the mean electrostatic potential, HSE06's valence-band top lies 0.73 eV below r²SCAN's, and its conduction-band bottom 0.38 eV above r²SCAN's, whose gap is 4.39 eV with the supercell's settings. Unless it is said below, a deep level stays put while those edges move, so its depth changes by that edge's shift.", "With r²SCAN, VASP also relaxed the states that are stable or nearly so in a larger supercell, of 192 atoms whose images lie 14.4 Å apart, and corrected them likewise. That changed their energies by −0.02 eV at +1, +0.01 eV at 0 with the hole trapped and −0.01 eV at −1. The results include those changes, while the structures and the relaxation that follows a capture are the first cell's. Any other charge takes the change of the nearest one that was repeated without a trapped carrier. Counting from the valence-band top, the first cell alone gave (+1/0) at 0.70 eV; (0/−1) at 0.76 eV.", "At the level (0/−1) the hole is localised on a single O (one with 1 Er and 2 Zr neighbours). Its energy is taken from the orbital that it empties, in the distorted cell with that orbital filled, since r²SCAN would spread it out, and moves with the valence-band top from r²SCAN to HSE06.", "At a charge of −1, it has 7 O at 2.15 to 2.34 Å, where Zr had 7 O at 2.04 to 2.27 Å. At a charge of +1, it has 7 O at 2.10 to 2.33 Å, where Zr had 7 O at 2.04 to 2.27 Å, and lies 0.3 Å off the site, and one O atom has moved 0.9 Å off its site, and two O have formed a bond of 1.51 Å. At a charge of 0 the defect has the localised hole. 67% of its orbital is on one O, with 12% on another O nearby. The first O's 2 bonds to Zr, of 2.08 Å, lengthen by 0.13 Å, and its bond to Er, of 2.15 Å, lengthens by 0.06 Å.", "At a charge of 0 the defect can capture an electron from the conduction-band bottom, which frees 4.75 eV. The atoms then move, by 2.3 amu^½ Å in mass-weighted distance, and give 1.04 eV to phonons, so the emission peaks at 3.72 eV. Of that relaxation, 0.30 eV is the correction for the cell's size, mostly for the ions' polarisation beyond it. The motion and its forces are only those within the cell. By the forces that set off that motion, the phonons' mean energy is 53 meV, and so the Huang–Rhys factor is 20. That makes the band 0.55 eV wide at half its height in the cold, and 0.63 eV at 300 K. The two states' parabolas cross 3.3 eV up, which is the classical barrier to capture without light. Any error in HSE06's gap passes into these energies. Stiff modes rule the phonons' mean energy, so the Huang–Rhys factor is a lower bound. This isn't the light of a transition within Er's own d or f shells, which wasn't calculated. The electron is taken from its band's edge, though by this method it first traps itself in this crystal, by perhaps 0.28 eV, which would lower the zero-phonon line by as much. In our tests of an earlier version of this method in GaN, emission peaks were 0.15 to 0.9 eV too low, or 4 to 26% of its gap.", "By this method a hole also traps itself in the perfect crystal, by 0.52 eV, so no more than the rest of its depth binds it to the defect.", "O₂ is taken as no richer than at 1000 K and 1 bar, and all else is at 0 K. With the Fermi level less than 2.95 eV below the conduction-band bottom its energy is below zero, so it would form until it had pushed the Fermi level back.", "The charge 0 is stable by only 0.01 eV, which is within this method's error, so it may not be stable at all. HSE06 often makes so wide a gap too narrow, by a few tenths of an eV or, in the widest, by over 2 eV, so levels may lie further from one edge or both than is given, and one just inside the true gap may be missed. The edges' error also passes into the formation energies of charged states, and of those with a shallow or localised carrier.", "The chemical potentials rest on energies at 0 K in r²SCAN, by our DFT code, of the elements, the host and any competing phases, each relaxed within its symmetry and searched for lower magnetic states in small cells. Those phases were picked from lists of known and predicted crystals by earlier calculations and learned potentials' estimates, so one may have been missed. Unmeasured cells that seem to be only the host with a little of the guest weren't counted.", "The potentials depend on a compound of which our lists have no measured structure. If it isn't really so stable, the defect would usually cost less.", "In our DFT code's runs too the 4f electrons of Er were held in the core, which can put a potential that is counted from the metal some tenths of an eV off.", "Between the charges +1 and −1 this Er's Bader charge changes by only 0.02 e, so the carriers that make that difference probably lie mostly on the host's atoms."], "on HSE06": ["Our DFT code then relaxed the perfect cell and three of the defect's structures in HSE06, on the same lattice. The perfect cell's atoms moved by up to 0.02 Å, which gained 0.05 eV, and the defect's structures were given the same moves beforehand. The valence-band top and the gap of 5.53 eV are HSE06's by our DFT code for the crystal's own cell, whose atoms were relaxed likewise, but on a k-mesh and with its symmetry kept. That widened the gap by 0.03 eV.", "At each structure's end our DFT code searched for a lower electronic state, with the net spin free. The atoms were held in that search, so it can miss a state that is lower only once they have moved. For the states that count it found none more than 0.03 eV lower.", "With r²SCAN, VASP also relaxed the states that are stable or nearly so in a larger supercell, of 192 atoms whose images lie 14.4 Å apart, and corrected them likewise. That changed their energies by −0.02 eV at +1, +0.01 eV at 0 and −0.01 eV at −1. HSE06 wasn't run in that cell, and its energies at those charges are given the same changes. Any other charge takes the change of the nearest one that was repeated without a trapped carrier. Where its own hole is spread and not trapped, that state takes the change of the one without it.", "As the Fermi level rises through the gap, the defect's charge goes from +1 to −1. (+1/−1) lies 0.85 eV above the valence-band top and 4.67 eV below the conduction-band bottom. It takes more than one electron at once (negative U), and there the charge 0 lies 0.31 eV higher.", "Counting from the valence-band top, the study from r²SCAN's energies, in HSE06's gap of 5.50 eV on r²SCAN's structure, has (+1/0) at 0.72 eV; (0/−1) at 0.74 eV. That study's energy at a charge of 0 isn't plain r²SCAN's, whose self-interaction tends to spread a carrier. The trapped hole's energy is taken from its orbital, as calculated in the same structure without that carrier.", "At a charge of −1, it has 7 O at 2.17 to 2.37 Å, where Zr had 7 O at 2.04 to 2.29 Å.", "The defect's own relaxation in HSE06 gained 0.07 eV at +1, 0.04 eV at 0 and 0.03 eV at −1. With self-interaction taken out, the study in r²SCAN traps a hole 0.74 eV from the valence-band top, at a charge of 0. Methods can differ by half an eV or more on such a carrier, even on one structure.", "The following capture's numbers are only for information, and aren't settled, since one of its two states isn't counted as stable. At a charge of 0 the defect can capture an electron from the conduction-band bottom, which frees 4.98 eV. The atoms then move, by 2.5 amu^½ Å in mass-weighted distance, and give 1.15 eV to phonons, so the emission peaks at 3.83 eV. Of that relaxation, 0.30 eV is the correction for the cell's size, mostly for the ions' polarisation beyond it. The motion and its forces are only those within the cell. By the forces that set off that motion, the phonons' mean energy is 53 meV, and so the Huang–Rhys factor is 22. That makes the band 0.58 eV wide at half its height in the cold, and 0.66 eV at 300 K. The two states' parabolas cross 3.2 eV up, which is the classical barrier to capture without light. Any error in HSE06's gap passes into these energies. This capture is at the level (0/−1), 0.55 eV above the valence-band top and 4.98 eV below the conduction-band bottom. That isn't among the levels above, since the state at a charge of 0 misses being stable by 0.31 eV where it comes nearest. In that state, with one unpaired electron and 73% of the atoms' spin on one O, it has 7 O at 2.20 to 2.35 Å, where Zr had 7 O at 2.04 to 2.29 Å.", "HSE06 often makes so wide a gap too narrow, by a few tenths of an eV or, in the widest, by over 2 eV, so levels may lie further from one edge or both than is given, and one just inside the true gap may be missed."], "on DD-RSH-CAM": ["Our DFT code then relaxed the perfect cell and three of the defect's structures in DD-RSH-CAM, on the same lattice. The perfect cell's atoms moved by up to 0.06 Å, which gained 0.20 eV, and the defect's structures were given the same moves beforehand. The valence-band top and the gap of 6.48 eV are DD-RSH-CAM's by our DFT code for the crystal's own cell, whose atoms were relaxed likewise, but on a k-mesh and with its symmetry kept. That widened the gap by 0.08 eV. DD-RSH-CAM's share of exact exchange falls from 100% at short range to 20% at long range, which is the inverse of the crystal's electronic permittivity, and is half way between at 0.3 Å. Where a band edge is made of d levels whose shell isn't full, DD-RSH-CAM's gap can be far too wide: by 1 to 3 eV in the monoxides from MnO to NiO (Liu et al., 2020, J. Phys.: Condens. Matter 32, 015502). In our tests it is 0.7 eV too wide in TiO₂, whose shell is empty, and in LiCoO₂, whose cobalt has no moment, it is 6.5 eV where HSE06 gives 4.2.", "At each structure's end our DFT code searched for a lower electronic state, with the net spin free. The atoms were held in that search, so it can miss a state that is lower only once they have moved. For the states that count it found none more than 0.03 eV lower.", "With r²SCAN, VASP also relaxed the states that are stable or nearly so in a larger supercell, of 192 atoms whose images lie 14.4 Å apart, and corrected them likewise. That changed their energies by −0.02 eV at +1, +0.01 eV at 0 and −0.01 eV at −1. DD-RSH-CAM wasn't run in that cell, and its energies at those charges are given the same changes. Any other charge takes the change of the nearest one that was repeated without a trapped carrier. Where its own hole is spread and not trapped, that state takes the change of the one without it.", "As the Fermi level rises through the gap, the defect's charge goes from +1 to −1. (+1/−1) lies 1.52 eV above the valence-band top and 4.96 eV below the conduction-band bottom. It takes more than one electron at once (negative U), and there the charge 0 lies 0.18 eV higher.", "Counting from the valence-band top, the study from r²SCAN's energies, in HSE06's gap of 5.5 eV, has (+1/0) at 0.72 eV; (0/−1) at 0.74 eV. That puts (+1/0) 4.78 eV and (0/−1) 4.75 eV below HSE06's conduction-band bottom. That study's energy at a charge of 0 isn't plain r²SCAN's, whose self-interaction tends to spread a carrier. The trapped hole's energy is taken from its orbital, as calculated in the same structure without that carrier.", "At a charge of −1, it has 7 O at 2.17 to 2.39 Å, where Zr had 7 O at 2.03 to 2.33 Å. At a charge of +1, it has 7 O at 2.12 to 2.39 Å, where Zr had 7 O at 2.03 to 2.33 Å, and lies 0.3 Å off the site, and one O atom has moved 1.0 Å off its site, and two O have formed a bond of 1.45 Å.", "The defect's own relaxation in DD-RSH-CAM gained 0.14 eV at +1, 0.09 eV at 0 and 0.06 eV at −1. With self-interaction taken out, the study in r²SCAN traps a hole 0.74 eV from the valence-band top, at a charge of 0. Methods can differ by half an eV or more on such a carrier, even on one structure.", "The following capture's numbers are only for information, and aren't settled, since one of its two states isn't counted as stable. At a charge of 0 the defect can capture an electron from the conduction-band bottom, which frees 5.14 eV. The atoms then move, by 2.8 amu^½ Å in mass-weighted distance, and give 1.35 eV to phonons, so the emission peaks at 3.79 eV. Of that relaxation, 0.31 eV is the correction for the cell's size, mostly for the ions' polarisation beyond it. The motion and its forces are only those within the cell. By the forces that set off that motion, the phonons' mean energy is 53 meV, and so the Huang–Rhys factor is 26. That makes the band 0.63 eV wide at half its height in the cold, and 0.72 eV at 300 K. The two states' parabolas cross 2.6 eV up, which is the classical barrier to capture without light. Any error in DD-RSH-CAM's gap passes into these energies. This capture is at the level (0/−1), 1.34 eV above the valence-band top and 5.14 eV below the conduction-band bottom. That isn't among the levels above, since the state at a charge of 0 misses being stable by 0.18 eV where it comes nearest. In that state, with one unpaired electron and 81% of the atoms' spin on one O, it has 7 O at 2.20 to 2.37 Å, where Zr had 7 O at 2.03 to 2.33 Å."]}, "run_times": ["HSE06 single point, with a search for lower states, in our DFT code (96 atoms): 512 s on 8 vCPUs (AMD EPYC).", "HSE06 relaxation, with a search for lower states, in our DFT code (96 atoms): 405 s on 8 vCPUs (AMD EPYC).", "HSE06 band edges of the host in our DFT code (12 atoms): 16 s on 16 vCPUs (AMD EPYC).", "HSE06 relaxation of the host's own cell in our DFT code (12 atoms): 37 s on 8 vCPUs (AMD EPYC).", "HSE06 band edges of the host in our DFT code (12 atoms): 73 s on 8 vCPUs (Intel Xeon).", "HSE06 relaxation, with a search for lower states, in our DFT code, 3 runs (96 atoms): 18 to 29 s each on one H200.", "DD-RSH-CAM single point, with a search for lower states, in our DFT code (96 atoms): 825 s on 8 vCPUs (AMD EPYC).", "DD-RSH-CAM relaxation, with a search for lower states, in our DFT code (96 atoms): 855 s on 8 vCPUs (AMD EPYC).", "DD-RSH-CAM band edges of the host in our DFT code (12 atoms): 26 s on 16 vCPUs (AMD EPYC).", "DD-RSH-CAM relaxation of the host's own cell in our DFT code (12 atoms): 79 s on 8 vCPUs (AMD EPYC).", "DD-RSH-CAM band edges of the host in our DFT code (12 atoms): 36 s on 8 vCPUs (AMD EPYC).", "DD-RSH-CAM relaxation, with a search for lower states, in our DFT code, 3 runs (96 atoms): 33 to 53 s each on one H200.", "HSE06 single point, with a search for lower states, in our DFT code (96 atoms): 10 s on one H200.", "DD-RSH-CAM single point, with a search for lower states, in our DFT code (96 atoms): 19 s on one H200.", "HSE06 single point of a reference in our DFT code, 2 runs (2 atoms): 30 to 41 s each on 8 vCPUs (AMD EPYC).", "r²SCAN single point, with a search for lower states, in our DFT code, 4 runs (96 atoms): 49 to 106 s each on 8 vCPUs (AMD EPYC).", "r²SCAN single point of a reference in our DFT code, 2 runs (2 atoms): 5 to 8 s each on 8 vCPUs (AMD EPYC)."]}